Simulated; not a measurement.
{"property": "segregation of a dopant, solute or vacancy to a planar fault", "host": "Au", "host_structure": "fcc", "fault": "coherent twin boundary on (1 1 1)", "guest": "Cu on a site of Au", "series": ["Guests on sites of Au at the coherent twin boundary on (1 1 1) in fcc Au"], "definition": "A segregation energy is that of the cell with the guest at a site, less that with it at the reference, 7.2 Å from the fault's middle. A negative one means that the fault binds the guest.", "method": "r²SCAN in VASP 6.6.1, with plane waves and PAW, in a fixed periodic cell of 168 sites, in which the faults lie 17 Å apart and the guest 10.1 Å from its images. The learned potential PET-MAD, which knows no charge, relaxed 12 starts, with the guest or its neighbours pushed off each site. r²SCAN relaxed every atom, from each ideal site, with no shake to break a start's symmetry. It took the PAW files Au and Cu, and our own optimiser moved the atoms. Any Bader charges are critic2's, on VASP's grid, and any moments are within the PAW spheres. The plane waves had a cutoff of 370 eV, with Gaussian smearing of 0.2 eV, and energies are taken to zero width. It was relaxed on 4×4×1 k-points, and its energy is on 6×6×2. Each final structure was run with and without spin, on the coarser mesh, and the lower state kept. PBEsol and RPBE repeated the main sites as single points on r²SCAN's structures, at 370 and 370 eV. The structures were scaled by 0.989 for PBEsol and 1.017 for RPBE, which brings the pure host to that functional's own volume. There is no spin–orbit coupling, and no vibration or temperature. Neighbours are listed out to 3.56 Å, or to 1.22 times the nearest one's distance if that is more. The clean fault's and the perfect crystal's values are from smaller cells, with their own meshes and cutoffs.", "known_errors": "No segregation energy has been checked directly. The changes that they imply in an intrinsic fault's energy missed their check against four measured alloys of Cu and Ag, with 5 to 10% of solute: all fell, as measured, but the median error was 75% (8 mJ/m²), and the three of Cu fell too far. Wider or longer cells, or denser k-meshes, moved the energies of ten substitutional solutes in nonmagnetic elemental metals by 0.005 eV (5%) on average, and at most by 0.02. Larger cells weren't tried in compounds. A search with three times the starts and no symmetry changed one of 13 cases drawn at random, none of them an interstitial, by over 0.01 eV. That was Ni in TiN, by 0.06, which can leave its site in several directions. A metal's expansion is an estimate, corrected by the finer mesh's stress and a guessed stiffness, and can differ by 0.05 Å from its relaxed structure's. Any checks and tests that are quoted were made in another program, our DFT code, on like cells. On six nonmagnetic solutes in metals, the two programs' segregation energies differed on average by 0.005 eV (6%) in r²SCAN, and 0.006 (9%) in PBEsol and RPBE.", "segregation_energy_on_the_site_nearest_the_fault's_middle_eV": {"r2SCAN": 0.016, "PBEsol": 0.017, "RPBE": 0.012}, "agreement": "The methods agree on the sign. They span 0.005, or 33% of their mean size.", "lowest_site_near_the_fault": {"height_ang": -2.39, "segregation_energy_eV": {"r2SCAN": 0.01, "PBEsol": 0.011, "RPBE": 0.008}}, "sites": [{"height_ang": 0.0, "segregation_energy_eV": {"r2SCAN": 0.016, "PBEsol": 0.017, "RPBE": 0.012}, "r2SCAN": {"without_the_guest": {"stacking": "hexagonal", "neighbours_ang": "6 Au at 2.918, 6 Au at 2.928"}, "neighbours_ang": "12 Au at 2.863", "move_off_the_site_ang": 0.0, "bader_charge_e": 0.5, "segregation_on_the_coarser_mesh_eV": 0.015}}, {"height_ang": -2.39, "segregation_energy_eV": {"r2SCAN": 0.01, "PBEsol": 0.011, "RPBE": 0.008}, "r2SCAN": {"without_the_guest": {"stacking": "cubic", "neighbours_ang": "9 Au at 2.918, 3 Au at 2.928"}, "neighbours_ang": "6 Au at 2.864, 6 Au at 2.867", "move_off_the_site_ang": 0.01, "bader_charge_e": 0.5, "segregation_on_the_coarser_mesh_eV": 0.009}}, {"height_ang": -4.78, "segregation_energy_eV": {"r2SCAN": -0.001}, "r2SCAN": {"without_the_guest": {"stacking": "cubic", "neighbours_ang": "12 Au at 2.918"}, "neighbours_ang": "6 Au at 2.859, 6 Au at 2.867", "move_off_the_site_ang": 0.0, "bader_charge_e": 0.5, "segregation_on_the_coarser_mesh_eV": -0.002}}, {"height_ang": -7.16, "role": "the reference", "stands_at_eV": 0.0, "r2SCAN": {"without_the_guest": {"stacking": "cubic", "neighbours_ang": "12 Au at 2.918"}, "neighbours_ang": "6 Au at 2.857, 6 Au at 2.867", "move_off_the_site_ang": 0.0, "bader_charge_e": 0.5}}], "change_in_the_fault's_energy_for_each_percent_of_those_sites_mJ_per_m2": {"about": "It's an estimate for dilute guests spread at random, with no segregation. One part sums the energies on the 3 atomic planes of Au nearest the fault, and is uncertain by about 0.3, from the reference alone. The other is from the clean fault's energies in our DFT code under biaxial strains of ±2%, as each per cent changes the lattice by −0.095%, taken as alike along all axes.", "r2SCAN": 0.0, "its_parts": {"from_the_sites": 0.8, "from_the_lattice": -0.8}}, "relaxation_volume_at_the_reference_from_the_cell's_pressure_r2SCAN_ang3": -5.0, "clean_fault_r2SCAN": {"energy_mJ_per_m2": 14.7, "expansion_along_the_normal_ang": 0.02, "volume_for_each_site_ang3": 17.6}, "perfect_crystal_r2SCAN": {"space_group": "Fm-3m (225)", "unstrained_cell_to_which_the_indices_refer": {"a_ang": 4.127, "b_ang": 4.127, "c_ang": 4.127, "alpha": 90.0, "beta": 90.0, "gamma": 90.0}, "bulk_modulus_at_fixed_shape_and_sites_GPa": 155}, "structures_r2SCAN": {"about": "The atoms are those nearest the guest, in Å from it, with z along the fault's normal.", "cell_ang": [[8.754, -5.054, 0.0], [0.0, 10.108, 0.0], [0.0, 0.0, 33.417]], "at_a_height_of_0.0_ang": ["Cu 0.000 0.000 0.000", "Au 1.431 0.826 -2.337", "Au 1.431 0.826 2.337", "Au 0.000 -1.653 -2.337", "Au 0.000 -1.653 2.337", "Au -1.431 0.826 -2.337", "Au -1.431 0.826 2.337", "Au 1.425 2.485 0.000", "Au 2.864 -0.008 0.000", "Au -1.439 -2.477 0.000", "Au 1.439 -2.477 0.000", "Au -2.864 -0.008 0.000", "Au -1.425 2.485 0.000", "Au -2.926 -1.689 -2.387", "Au -2.926 -1.689 2.387", "Au 2.926 -1.689 -2.387", "Au 2.926 -1.689 2.387", "Au 0.000 3.378 -2.387", "Au 0.000 3.378 2.387", "Au -1.456 -0.841 -4.751", "Au -1.456 -0.841 4.751", "Au 1.456 -0.841 -4.751", "Au 1.456 -0.841 4.751", "Au 0.000 1.682 -4.751", "Au 0.000 1.682 4.751", "Au 4.368 2.522 0.000", "Au 0.000 -5.044 0.000", "Au -4.368 2.522 0.000", "Au 2.909 3.365 -2.382", "Au 2.909 3.365 2.382"], "at_the_reference": ["Cu 0.000 0.000 0.000", "Au -1.432 -0.827 2.329", "Au 1.432 -0.827 2.329", "Au 0.000 1.653 2.329", "Au 1.431 0.826 -2.333", "Au 0.000 -1.653 -2.333", "Au -1.431 0.826 -2.333", "Au 1.434 2.483 -0.003", "Au 2.867 0.000 -0.003", "Au -1.434 -2.483 -0.003", "Au 1.434 -2.483 -0.003", "Au -2.867 0.000 -0.003", "Au -1.434 2.483 -0.003", "Au 2.925 1.689 2.376", "Au 0.000 -3.377 2.376", "Au -2.925 1.689 2.376", "Au -2.925 -1.689 -2.381", "Au 2.925 -1.689 -2.381", "Au 0.000 3.377 -2.381", "Au 1.456 0.841 4.741", "Au 0.000 -1.681 4.741", "Au -1.456 0.841 4.741", "Au -1.456 -0.841 -4.746", "Au 1.456 -0.841 -4.746", "Au 0.000 1.681 -4.746", "Au -4.368 -0.838 2.365", "Au -2.910 -3.364 2.365", "Au 2.910 -3.364 2.365", "Au 4.368 -0.838 2.365", "Au -1.458 4.202 2.365"]}, "run_times": ["r²SCAN relaxation of the perfect crystal, in VASP (1 atoms): 424 s on 16 vCPUs (AMD EPYC).", "r²SCAN relaxation of a fault, with single points of it and of the perfect crystal, in VASP (14 atoms): 2,223 s on 32 vCPUs (AMD EPYC).", "a search of a guest's sites and forms on the learned potential PET-MAD (168 atoms): 76 s on 16 vCPUs (AMD EPYC).", "r²SCAN runs of the wide cell without a guest, in VASP, 2 runs (168 atoms): 4,929 to 20,557 s each on 32 vCPUs (AMD EPYC).", "r²SCAN relaxation and single point of a guest at one site, in VASP, 4 runs (168 atoms): 12,929 to 26,421 s each on 32 vCPUs (AMD EPYC, Intel Xeon).", "PBEsol search for the perfect crystal's volume, in VASP (1 atoms): 59 s on 16 vCPUs (Intel Xeon).", "PBEsol single points on r²SCAN's structures, in VASP, 3 runs (168 atoms): 8,639 to 15,119 s each on 32 vCPUs (AMD EPYC, Intel Xeon).", "RPBE search for the perfect crystal's volume, in VASP (1 atoms): 77 s on 16 vCPUs (Intel Xeon).", "RPBE single points on r²SCAN's structures, in VASP, 3 runs (168 atoms): 8,190 to 15,728 s each on 32 vCPUs (AMD EPYC, Intel Xeon)."]}